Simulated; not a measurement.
{"formula": "RbKGeSe3", "space_group": "P-1", "property": "orbital make-up of the electronic states", "method": {"name": "r²SCAN+rVV10, with Löwdin's projections of the states", "program": "our DFT code", "known_error": "In our tests on 61 crystals, our DFT code and VASP agreed within 0.05 eV on a centre and 1 point on a share nine times in ten, but another choice of orbitals often changes a share by 10 to 60% of itself, and typically moves a centre by 0.1 eV, or by 0.3 for an early metal's d and 0.7 for a metal's p."}, "notes": ["Our DFT code projects the states on free atoms' orbitals, made orthogonal by Löwdin's method, and our own script averages over energy, so counts and shares are approximate.", "A shell's centre is the mean energy of the middle 80% of its filled states, over all its element's atoms, and its marks are the means around their 10% and 90% points. Its count includes its share of the bonds, so a formally empty shell has one too.", "Energies are from the valence-band top, and states are counted down to −17 eV. A shell may have gaps between its marks, so its centre is a mean and needn't be a level. Weight in a distant band can pull a mark far out, and the centre too.", "The shares of the highest filled and the lowest empty state are means over any states that are degenerate with them. Those within 0.3 eV can differ, since a flatter band nearby can outweigh that state.", "The rest of the states lies in shells that aren't named, such as most elements' outer s, or in no orbital, as between the atoms. Most metals' empty p shells aren't projected on, so their neighbours' counts and shares take in part of that weight.", "These states are calculated without spin–orbit coupling, which would split Rb 4p and Se 4p.", "The remaining notes are on the crystal's structure and ground state.", "The gap in r²SCAN+rVV10 is typically 20 to 30% too narrow, by our tests."], "structure": {"cell": {"a": 6.984, "b": 7.836, "c": 8.643, "alpha": 87.66, "beta": 70.26, "gamma": 61.37}, "sites": [["Rb", "2i", 0.1123, 0.0521, 0.1834], ["K", "2i", 0.2895, 0.3008, 0.6258], ["Ge", "2i", 0.4254, 0.4402, 0.1895], ["Se", "2i", 0.1943, 0.6784, 0.4189], ["Se", "2i", 0.2425, 0.5247, -0.0202], ["Se", "2i", 0.4494, 0.8822, 0.7694]], "relaxed_in": "r²SCAN+rVV10", "starting_structure": "a calculated one from the Open Quantum Materials Database"}, "values": {"filled_shells": {"Rb 4p": {"electrons_per_atom": 6.0, "centre_eV": -10.17, "lower_mark_eV": -10.3, "upper_mark_eV": -10.1}, "K 3p": {"electrons_per_atom": 6.0, "centre_eV": -13.03, "lower_mark_eV": -13.1, "upper_mark_eV": -12.8}, "Ge 4s": {"electrons_per_atom": 1.3, "centre_eV": -9.1, "lower_mark_eV": -13.9, "upper_mark_eV": -6.6}, "Ge 4p": {"electrons_per_atom": 2.3, "centre_eV": null, "lower_mark_eV": null, "upper_mark_eV": -2.2}, "Se 4p": {"electrons_per_atom": 4.8, "centre_eV": -1.37, "lower_mark_eV": -4.4, "upper_mark_eV": -0.2}}, "shares_within_0.3_eV_of_the_valence_band_top_percent": {"Se 4p": 98, "the rest": 2}, "shares_within_0.3_eV_of_the_conduction_band_bottom_percent": {"Se 4p": 48, "Ge 4s": 28, "Ge 4p": 10, "the rest": 14}, "shares_of_the_highest_filled_state_percent": {"Se 4p": 99, "the rest": 1}, "shares_of_the_lowest_empty_state_percent": {"Se 4p": 43, "Ge 4s": 27, "Ge 4p": 11, "the rest": 19}}, "ground_state": {"method": "r²SCAN+rVV10", "program": "our DFT code", "energy_above_hull_meV_per_atom": 0, "magnetic_order": "none"}, "notes_on_the_results": {"notes": ["Part of Ge 4p lies far down, among the s bands, which pull its lower mark down to −12.2 eV, and can pull its centre too, which comes out at −5.06 eV, so neither is given as a value.", "The highest energy at which Rb 4p holds most of the states is −10.02 eV, and the next band begins 2.60 eV above that. The highest energy at which K 3p holds most of the states is −12.92 eV, and the next band begins 0.40 eV above that."]}, "run_times": {"this_property": ["Our DFT code, r²SCAN+rVV10 single point with density of states (12 atoms, 48 k-points, 504-point k-mesh for the density of states): 87 s on 16 vCPUs (Intel Xeon)."]}}